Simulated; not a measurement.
{"formula": "Sc2Zn16Ge", "space_group": "R3m", "property": "optical response and colour of a metal", "method": {"name": "r²SCAN", "program": "dft", "known_error": "In our tests on 21 metals, its reflectance near 633 nm missed the measured one by 4 percentage points in the median, but by 19 to 28 in copper, TiN and AuAl₂, and in an earlier test by 38 in VN."}, "notes": ["The spectrum is that of independent particles, without local fields or spin–orbit coupling. The free electrons' damping isn't calculated, but taken as 0.1 eV. The transitions between bands are smeared by 0.1 eV, and their lifetimes, which would smooth peaks and dips, are left out.", "A reflectance is a flat surface's at normal incidence, and the colour is that of its mirror reflection in daylight. They and ε are means over polarisations. The film is free-standing and has that mean ε, and the sunlight is AM1.5G. The sphere is far smaller than the wavelength, and a value for a range is a mean over photon energy. The dip is the lowest clear local minimum from 390 to 750 nm, and its place is only rough.", "The lowest plasmon is taken as the first energy at which ε₁ rises through zero with an ε₂ under 2, or under 5 if that zero is sharp. The strongest peak of energy loss can lie far higher. Over 8 eV ε₁ often grazes zero, so the plasmon can be many eV wide, and another zero could have counted. Its energy hasn't been tested against measurement."], "values": {"unscreened_plasma_energy_of_free_electrons_eV": 4.03, "least_unscreened_plasma_energy_over_polarisations_eV": 3.77, "polarisation_of_plasmon_and_onset": "along c", "lowest_plasmon_eV": 13.06, "interband_onset_eV": null, "reflectance_percent": {"450 nm": 66, "550 nm": 59, "633 nm": 60, "650 nm": 60}, "permittivity_at_633_nm": {"ε1": 1.2, "ε2": 31}, "dip_in_reflectance": {"wavelength_nm": 550, "reflectance_percent": 59}, "interband_ε2": {"0.5 eV": 84, "0.75 eV": 61, "1 eV": 49, "1.25 eV": 36, "1.5 eV": 32, "2 eV": 30, "3 eV": 25, "5 eV": 5.3}, "colour_CIELAB": {"L*": 82, "a*": 2, "b*": -5, "C*": 5}, "sunlight_absorbed_by_an_opaque_piece_percent": 36, "daylight_through_a_10_nm_film_percent": 14, "width_of_hyperbolic_range_eV": 0.0, "absorption_of_a_small_sphere_in_water_um2_per_um3": {"400 to 700 nm": 8.4, "700 to 1350 nm": 4.1}, "mean_interband_ε2_from_800_to_2500_nm": 49}, "structure": {"cell": {"a": 8.85, "c": 12.711}, "sites": [["Sc", "3a", 0, 0, 0], ["Sc", "3a", 0, 0, 0.3383], ["Zn", "3a", 0, 0, 0.5751], ["Zn", "9b", 0.1622, 0.8378, 0.5028], ["Zn", "9b", 0.1629, 0.8371, 0.1612], ["Zn", "9b", 0.1751, 0.8249, 0.8451], ["Zn", "18c", 0.0003, 0.3166, 0.6695], ["Ge", "3a", 0, 0, 0.7739]], "relaxed_in": "r²SCAN", "starting_structure": "a calculated one from the Alexandria database"}, "ground_state": {"method": "r²SCAN", "program": "dft", "energy_above_hull_meV_per_atom": 27, "magnetic_order": "none"}, "notes_on_the_results": {"notes": ["The free electrons' plasma energy is 4.03 eV (3.8 across c and 4.5 along c). The plasmon is given for light polarised along c, where the crystal conducts best. That polarisation's ε₁ first rises through zero at 1.34 eV, but with an ε₂ of 24 that is too damped to count as a plasmon. The lowest zero that is sharp, or has little loss, is the plasmon at 13.06 eV.", "For light polarised along c, the ε₂ of the transitions between bands is already over 1 at 0.3 eV, the lowest energy that is looked at, so no onset is given. A clear window, in which it stays under 1 just above the plasmon, is looked for only where the plasmon lies under 5 eV.", "At 633 nm, by axis, ε is −2.0 + 33i across c and 7.7 + 25i along c. Depending on the polarisation, it reflects 63% across c and 53% along c, a contrast of 9 points by the unrounded values.", "The absorption of a small sphere of it in water has no strong, clear peak between 0.5 and 5 eV, but rises to 47 μm² per μm³ by 5 eV. The sphere's plasmon needs ε₁ near −3.5 and a small ε₂.", "From 1.82 eV to 2.71 eV, ε₁ is negative for one polarisation and positive for another, and that is the widest of several such stretches. But to count as hyperbolic it has to be larger in size than ε₂ in both, and no such range is 0.05 eV wide. Within that stretch it comes nearest at 2.59 eV, where ε is −7.1 + 32i across c and 7.9 + 34i along c."]}, "run_times": {"this_property": ["r²SCAN single point with independent-particle optics (19 atoms, 200 k-points, 214 bands, k·p interpolation between the k-points): 3.8 min on 4 vCPUs (Intel Xeon)."]}}